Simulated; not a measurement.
{"formula": "CaAg4ZnGa2", "space_group": "R-3m", "property": "optical response and colour of a metal", "method": {"name": "r²SCAN", "program": "dft", "known_error": "In our tests on 21 metals, its reflectance near 633 nm missed the measured one by 4 percentage points in the median, but by 19 to 28 in copper, TiN and AuAl₂, and in an earlier test by 38 in VN."}, "notes": ["The spectrum is that of independent particles, without local fields or spin–orbit coupling. The free electrons' damping isn't calculated, but taken as 0.1 eV. The transitions between bands are smeared by 0.1 eV, and their lifetimes, which would smooth peaks and dips, are left out.", "A reflectance is a flat surface's at normal incidence, and the colour is that of its mirror reflection in daylight. They and ε are means over polarisations. The film is free-standing and has that mean ε, and the sunlight is AM1.5G. The sphere is far smaller than the wavelength, and a value for a range is a mean over photon energy. The dip is the lowest clear local minimum from 390 to 750 nm, and its place is only rough.", "r²SCAN puts the filled d bands of Ag too high, so any transitions from them begin too low, in a true metal by some tenths of an eV.", "The lowest plasmon is taken as the first energy at which ε₁ rises through zero with an ε₂ under 2, or under 5 if that zero is sharp. The strongest peak of energy loss can lie far higher. Over 8 eV ε₁ often grazes zero, so the plasmon can be many eV wide, and another zero could have counted. Its energy hasn't been tested against measurement."], "values": {"unscreened_plasma_energy_of_free_electrons_eV": 6.34, "least_unscreened_plasma_energy_over_polarisations_eV": 5.01, "polarisation_of_plasmon_and_onset": "across c", "lowest_plasmon_eV": 11.14, "interband_onset_eV": null, "reflectance_percent": {"450 nm": 59, "550 nm": 67, "633 nm": 74, "650 nm": 76}, "permittivity_at_633_nm": {"ε1": -14, "ε2": 14}, "dip_in_reflectance": {"wavelength_nm": 440, "reflectance_percent": 59}, "interband_ε2": {"0.5 eV": 77, "0.75 eV": 45, "1 eV": 29, "1.25 eV": 22, "1.5 eV": 27, "2 eV": 14, "3 eV": 10, "5 eV": 3.4}, "plasmonic_quality_−ε1/ε2_at_633_nm": 0.97, "colour_CIELAB": {"L*": 86, "a*": 3, "b*": 7, "C*": 7}, "sunlight_absorbed_by_an_opaque_piece_percent": 26, "daylight_through_a_10_nm_film_percent": 30, "width_of_hyperbolic_range_eV": 0.0, "absorption_of_a_small_sphere_in_water_um2_per_um3": {"400 to 700 nm": 20, "700 to 1350 nm": 2.9}, "mean_interband_ε2_from_800_to_2500_nm": 37}, "structure": {"cell": {"a": 4.476, "c": 26.256}, "sites": [["Ca", "3a", 0, 0, 0], ["Ag", "6c", 0, 0, 0.1346], ["Ag", "6c", 0, 0, 0.4028], ["Zn", "3b", 0, 0, 0.5], ["Ga", "6c", 0, 0, 0.2519]], "relaxed_in": "r²SCAN", "starting_structure": "a calculated one from the Alexandria database"}, "ground_state": {"method": "r²SCAN", "program": "dft", "energy_above_hull_meV_per_atom": 126, "magnetic_order": "none"}, "notes_on_the_results": {"notes": ["The free electrons' plasma energy is 6.34 eV (6.9 across c and 5.0 along c). The plasmon is given for light polarised across c, where the crystal conducts best. With the transitions between bands, the lowest plasmon lies at 11.14 eV, where that polarisation's ε₁ rises through zero and ε₂, with the free electrons' part, is 1.2. By axis, the lowest plasmons are: none under 8 eV across c and 7.35 eV (a zero at 1.10 eV is too damped) along c.", "For light polarised across c, the ε₂ of the transitions between bands is already over 1 at 0.3 eV, the lowest energy that is looked at, so no onset is given. A clear window, in which it stays under 1 just above the plasmon, is looked for only where the plasmon lies under 5 eV.", "At 633 nm, depending on the polarisation, it reflects 76% across c and 71% along c, a contrast of 4 points by the unrounded values.", "The absorption of a small sphere of it in water has no strong, clear peak between 0.5 and 5 eV, but rises to 124 μm² per μm³ by 5 eV. The sphere's plasmon needs ε₁ near −3.5 and a small ε₂.", "From 7.36 eV to 8 eV, the highest that is looked at, ε₁ is negative for one polarisation and positive for another, and that is the widest of several such stretches. But to count as hyperbolic it has to be larger in size than ε₂ in both, and no such range is 0.05 eV wide. Within that stretch it comes nearest at 7.56 eV, where ε is −0.32 + 2.3i across c and 0.22 + 2.2i along c."]}, "run_times": {"this_property": ["r²SCAN single point with independent-particle optics (8 atoms, 400 k-points, 114 bands, k·p interpolation between the k-points): 66 s on 4 vCPUs (Intel Xeon)."]}}